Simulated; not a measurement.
{"formula": "CsSrNp2O7", "space_group": "C2/m", "property": "Mössbauer parameters", "of": {"nucleus": "237Np"}, "method": {"name": "r²SCAN", "program": "our DFT code", "known_error": "In our tests its isomer shifts missed 6 measured ones by 6 mm/s on average, of a range of 92."}, "notes": ["The parameters are for atoms at rest. They are calculated with harder PAW data than usual. Velocities are for the γ ray of 59.54 keV. They are calculated without the U, on the structure and in the magnetic order that r²SCAN+U gave. The coupling is eQVzz, for the ground level's tabulated quadrupole moment Q of +3886 mb (Stone, IAEA, INDC(NDS)-0833, 2021). A site's number counts its element's sites in the structure's order.", "The isomer shift is against NpAl₂, from the density at the nucleus by a straight line that is fitted to the measured shifts of 6 sites. So few sites, of which only one is in a metal, make the known error itself unsure. The one of Np(VI) was missed by 16 mm/s when it was left out of the fit. We haven't compared this nucleus's calculated couplings with measured ones.", "Spin–orbit coupling is left out, which can move the gradients at and beside Np. In our tests it moved some heavy elements' by next to nothing, and Bi's in Bi₂Se₃ by over half.", "The gradients are those of the magnetic state, whose order, uneven filling of the orbitals or slight distortion can give a site a gradient or an asymmetry that the structure's symmetry forbids.", "The remaining notes are on the crystal's structure and ground state.", "The ground state's moments on neptunium are the spins alone, without the orbital moments that spin–orbit coupling brings. The real moments on neptunium, and their order, may be quite different, or they may vanish.", "With spin–orbit coupling a gap in r²SCAN+U is usually too narrow, so it needn't be nearer the real one than the gap without.", "r²SCAN+U can choose the wrong magnetic order, or give one to a crystal that really has none.", "With a U, an order of the f orbitals can distort a crystal far more than it really does."], "caution": "The crystal's structure or ground state is in some doubt; see the notes after the results.", "values": {"sites": {"Np1": {"isomer_shift_mm_per_s": -32, "quadrupole_coupling_mm_per_s": null}, "Np2": {"isomer_shift_mm_per_s": -55, "quadrupole_coupling_mm_per_s": null}}, "mean_isomer_shift_mm_per_s": -44}, "structure": {"cell": {"a": 22.588, "b": 6.027, "c": 6.046, "beta": 105.03}, "sites": [["Cs", "2a", 0, 0, 0], ["Cs", "2d", 0, 0.5, 0.5], ["Sr", "4i", 0.2492, 0, 0.2521], ["Np", "4i", 0.1519, 0, 0.6534], ["Np", "4i", 0.3453, 0, 0.8499], ["O", "4i", 0.067, 0, 0.6036], ["O", "4i", 0.2464, 0, 0.6859], ["O", "4i", 0.4304, 0, 0.9842], ["O", "8j", 0.1549, 0.2574, 0.3933], ["O", "8j", 0.1785, 0.2568, 0.9347]], "relaxed_in": "r²SCAN+U (U = 1 eV on Np)", "starting_structure": "a calculated one from the Alexandria database"}, "ground_state": {"method": "r²SCAN+U", "program": "our DFT code", "energy_above_hull_meV_per_atom": 79, "magnetic_order": "antiferromagnetic"}, "repeats": [{"of": "a Mössbauer calculation", "report": ["Where the record gives no value, any figure that this repeat has for it isn't a value either.", "Mössbauer parameters of ²³⁷Np, by VASP in r²SCAN, for the crystal at rest. Every atom is held where it was in our DFT code's calculation of the quadrupole splitting.", "Np1: quadrupole coupling eQVzz +36.51 mm/s, from Vzz = +18.7 along a (towards a neighbouring O) and η = 0.52.", "Np2: quadrupole coupling eQVzz +58.60 mm/s, from Vzz = +29.9 towards a neighbouring O and η = 0.17.", "No quadrupole coupling counts as a value, since the f shell may be partly filled, and this calculation can't be relied on for which of its orbitals are filled.", "The isomer shift isn't repeated, since VASP gives no density at a nucleus.", "Vzz is in 10²¹ V/m², and the coupling is for Q = +3886 mb, which is the ground level's.", "Spin–orbit coupling is left out, which can move the gradients at and beside Np.", "VASP was started from our DFT code's filling of the open shell's orbitals.", "The number of sites follows from the structure, which the repeat holds, so it isn't checked."]}], "notes_on_the_results": {"notes": ["At Np1 the calculation gives a quadrupole coupling eQVzz of +63.05 mm/s, from Vzz = +32.2 towards a neighbouring O and η = 0.23, with Vzz in 10²¹ V/m².", "At Np2 the calculation gives a quadrupole coupling eQVzz of +62.49 mm/s, from Vzz = +31.9 towards a neighbouring O and η = 0.17, with Vzz in 10²¹ V/m².", "No quadrupole coupling is given as a value, since the f shell may be partly filled, and this calculation can't be relied on for which of its orbitals are filled.", "No hyperfine field is given, since at Np it usually comes mostly from the 5f electrons' orbital moment, which needs spin–orbit coupling.", "The remaining notes are on the crystal's structure and ground state.", "The crystal's relaxation began in space group P4/mmm with 11 atoms in the primitive cell, and didn't keep that symmetry.", "The electrons with a U may settle in several states, and this is the lowest that a search found in this cell."]}, "run_times": {"this_property": ["Our DFT code, r²SCAN single point, 2 runs (22 atoms, spin-polarised): 24 s (30 k-points) and 68 s (96 k-points) on 16 vCPUs (AMD EPYC).", "Our DFT code, r²SCAN single point with electric field gradients (22 atoms, 96 k-points, spin-polarised, 800 eV cutoff): 7.6 min on 16 vCPUs (Intel Xeon).", "Together these used 2.4 vCPU-hours."]}}